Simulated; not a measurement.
{"formula": "W3MoSe4S4", "space_group": "P3m1", "property": "lattice thermal conductivity", "of": {"temperature_K": 300}, "method": {"name": "the phonons' Boltzmann equation with three-phonon, four-phonon and isotope scattering, and wave-like tunnelling between branches, on forces from r²SCAN+rVV10", "program": "The DFT code, phono3py 4.13 and FourPhonon 1.3, with our own scripts for the force constants", "known_error": "In our test of r²SCAN+rVV10 near 300 K on 14 crystals of layers or chains, and none of molecules, it was typically a factor of 1.4 from the measured value, and mostly too high."}, "notes": ["W and Mo are ordered here on sites with like surroundings, over which a real sample may mix them at random. The conductivity is the ordered model's. Scattering by disorder is left out, so the disordered alloy's may be several times lower, above all where it mixes unlike masses.", "The conductivity is a mean over directions, for the perfect lattice as it is at 0 K, whether or not that survives to this temperature.", "The force constants were fitted to the forces in 118 randomly displaced supercells, with Born charges found by perturbation theory with r²SCAN.", "Across weak bonds the value is the least sure: in three layered crystals, other random supercells moved it by 11 to 24%, and the ratio of the best direction to the worst by up to 37%.", "The strongest bonds set the cubic forces' share, which says little of a loosely held atom.", "The carriers' medians are weighted by the heat that each mode carries, and that of the free path needn't be the product of the other two. These medians follow whichever modes still carry the heat, so more scattering can raise them.", "The carriers' speed along a direction is only its part that way, and the figures that name no direction are of the mean.", "Branches are counted from the lowest at each wavevector.", "The phonons' mesh has 675 wavevectors, and a listed mode's share of the heat is that of all its equivalent wavevectors together. The modes nearest Γ also stand for the longer waves that the mesh misses, so their shares, and those of the lowest frequencies, depend on the mesh.", "The grains' walls are taken to scatter every phonon. The values by axis within one grain include tunnelling.", "An element's sites are numbered in the order in which the structure lists them.", "Wavevectors q are in the reciprocal axes of the conventional cell.", "The values leave out spin–orbit coupling.", "The remaining notes are on the crystal's structure and ground state.", "With spin–orbit coupling a gap in r²SCAN+rVV10 is usually too narrow, so it needn't be nearer the real one than the gap without."], "caution": "Some of these results are doubtful; see the notes after them.", "structure": {"cell": {"a": 3.232, "c": 25.643}, "sites": [["W", "1a", 0, 0, 0], ["W", "1a", 0, 0, 0.4918], ["W", "1b", "1/3", "2/3", 0.2501], ["Mo", "1b", "1/3", "2/3", 0.7416], ["Se", "1a", 0, 0, 0.6759], ["Se", "1a", 0, 0, 0.8072], ["Se", "1b", "1/3", "2/3", 0.0659], ["Se", "1b", "1/3", "2/3", 0.9341], ["S", "1a", 0, 0, 0.1899], ["S", "1a", 0, 0, 0.3102], ["S", "1b", "1/3", "2/3", 0.4316], ["S", "1b", "1/3", "2/3", 0.5519]], "relaxed_in": "r²SCAN+rVV10", "starting_structure": "a calculated one from the Alexandria database"}, "values": {"conductivity_W_per_m_K": 64, "conductivity_by_axis_W_per_m_K": {"a": 95, "b": 95, "c": 1.6}, "isotopically_pure_conductivity_W_per_m_K": 77, "conductivity_in_100_nm_grains_W_per_m_K": 21, "conductivity_by_axis_within_one_100_nm_grain_W_per_m_K": {"a": 32, "b": 32, "c": 0.41}, "frequency_below_which_heat_is_carried_in_100_nm_grains_cm-1": {"50%": 100, "90%": 144}, "percent_of_heat_by_the_lowest_three_branches_in_100_nm_grains": 22, "lattice_thermal_diffusivity_mm2_per_s": 34, "isochoric_heat_capacity_MJ_per_m3_K": 1.89, "heat_carriers": {"median_free_path_nm": 250, "median_speed_km_per_s": 2.8, "median_lifetime_ps": 58, "percent_of_heat_capacity_that_carries_half_the_heat": 4.7}, "heat_carriers_along_the_best_direction": {"median_speed_km_per_s": 2.4, "median_lifetime_ps": 57, "percent_of_heat_capacity_that_carries_half_the_heat": 2.9}, "heat_carriers_along_the_worst_direction": {"median_speed_km_per_s": 1.3, "median_lifetime_ps": 200, "percent_of_heat_capacity_that_carries_half_the_heat": 0.04}, "frequency_below_which_heat_is_carried_cm-1": {"50%": 89, "90%": 133}, "percent_of_heat_by_frequency_cm-1": {"0 to 60": 26, "60 to 80": 16, "80 to 100": 16, "100 to 120": 20, "120 to 140": 14, "140 to 160": 5, "over 160": 2}, "percent_of_heat_by_branch": {"1": 6, "2": 6, "3": 7, "4": 7, "5": 7, "6": 5, "7 to 36": 61}, "modes_that_carry_the_most_heat": [{"branch": 10, "at": "q = (1/15, 1/15, 1/3)", "equivalent_wavevectors": 12, "frequency_cm-1": 73, "speed_km_per_s": 4.6, "lifetime_ps": 43, "percent_of_heat": 0.9}, {"branch": 10, "at": "q = (2/15, 1/15, 1/3)", "equivalent_wavevectors": 12, "frequency_cm-1": 104, "speed_km_per_s": 3.9, "lifetime_ps": 75, "percent_of_heat": 0.9}, {"branch": 10, "at": "q = (2/15, 1/15, 0)", "equivalent_wavevectors": 12, "frequency_cm-1": 104, "speed_km_per_s": 3.9, "lifetime_ps": 75, "percent_of_heat": 0.9}, {"branch": 10, "at": "q = (1/15, 2/15, 1/3)", "equivalent_wavevectors": 12, "frequency_cm-1": 104, "speed_km_per_s": 3.9, "lifetime_ps": 75, "percent_of_heat": 0.9}, {"branch": 9, "at": "q = (1/15, 1/15, 1/3)", "equivalent_wavevectors": 12, "frequency_cm-1": 67, "speed_km_per_s": 4.1, "lifetime_ps": 79, "percent_of_heat": 0.9}, {"branch": 10, "at": "q = (2/15, 0, 0)", "equivalent_wavevectors": 6, "frequency_cm-1": 84, "speed_km_per_s": 4.6, "lifetime_ps": 99, "percent_of_heat": 0.8}, {"branch": 10, "at": "q = (2/15, 0, 1/3)", "equivalent_wavevectors": 6, "frequency_cm-1": 84, "speed_km_per_s": 4.6, "lifetime_ps": 99, "percent_of_heat": 0.8}, {"branch": 10, "at": "q = (1/15, 0, 1/3)", "equivalent_wavevectors": 6, "frequency_cm-1": 45, "speed_km_per_s": 5.1, "lifetime_ps": 92, "percent_of_heat": 0.8}], "heat_capacity_weighted_anharmonic_linewidth_percent_of_frequency": 0.2, "cubic_forces_at_classical_thermal_displacements_percent_of_harmonic": 12, "four_phonon_percent_of_heat_carrying_phonons_scattering": 3, "tunnelling_percent_of_conductivity": 0}, "ground_state": {"method": "r²SCAN+rVV10", "program": "dft", "energy_above_hull_meV_per_atom": 14, "magnetic_order": "none"}, "notes_on_the_results": {"notes": ["The conductivity would be 5% higher without four-phonon scattering, and 28% lower in the relaxation-time approximation.", "Our own correction for the longest sound waves, which phono3py's mesh samples poorly, gives 3% of the conductivity.", "By the fitted force constants, the lowest optical mode at Γ is 16 cm⁻¹, moving the atoms mostly perpendicular to c, with 63% of its kinetic energy on W (35% on W2 and 28% on W1), 25% on Se (12% on Se3 and 12% on Se4) and 12% on S; and the lowest mode of the waves that double the cell, at A, is 8 cm⁻¹, moving the atoms mostly perpendicular to c, with 44% of its kinetic energy on W (31% on W1 and 12% on W3) and 42% on Se (13% on Se3 and 14% on Se4). Under 40 cm⁻¹ the fit can be off by tens of cm⁻¹, and can hide a weak instability. A mode can be low because its atoms are heavy, so these shares needn't show which atom is held most loosely.", "In its harmonic spectrum, by frozen waves, a mode at Γ or on the zone's boundary is too soft, beside the calculation's noise, to be sure of its frequency or that it's real.", "The remaining notes are on the crystal's structure and ground state.", "The crystal's relaxation moved far from the starting structure.", "At its size, the gap in r²SCAN+rVV10 is typically 20 to 40% too narrow, by our tests, and can be under half the real one."]}, "run_times": {"this_property": ["Drawing of randomly displaced supercells: 1 s on 4 vCPUs (AMD EPYC).", "r²SCAN+rVV10 single point, 122 runs: from 7 s (36 atoms, 9 k-points) to 50 s (60 atoms, 10 k-points) on 16 vCPUs, summing to 42 min.", "r²SCAN DFPT permittivity and Born charges with their ground state (12 atoms, 144 k-points, further k-points of its own for the field's response): 49 s on 16 vCPUs (Intel Xeon).", "phono3py and FourPhonon, phonon Boltzmann transport with three-phonon scattering and randomly sampled four-phonon processes, after a fit of force constants to given forces (12 atoms, 675 three-phonon q-points): 4.7 min on 16 vCPUs (AMD EPYC).", "Together these used 13 vCPU-hours."]}}